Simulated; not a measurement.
{"step": "CHC* → C2* + H*", "face": "hexagonal MoSi₂(10-11)", "about": "Part of a network of reactions for the thermal atomic layer deposition of MoSi2 on itself. The slab was cut from the crystal at rev-vdW-DF2's lattice (a = 4.612, c = 6.600 Å), and is 6.8 Å thick, with its lowest 45% of atoms held and Si outermost. In rev-vdW-DF2 it had the lowest surface energy, by only 0.7%, of 24 endings of 6 low-index faces that aren't polar, each in its smallest cell, at chemical potentials midway between those of the film's equilibria with its two neighbouring solids. In rev-vdW-DF2's tests of this slab with Cl, CO and an adatom, a finer k-mesh than the energies' moved an energy of adsorption by up to 0.02 eV (1.5%), a wider cell (where the site was the same) by 0.02 eV (1.3%), and more held layers by 0.03 eV (2.0%), where the percentages are of those energies' mean size. The solid MoSi2 of a cycle's reactions is the usual form, against which this one's static energy is +0.028 eV an atom in rev-vdW-DF2. The film is taken to be this form of the crystal, though it may grow in another, or be amorphous.", "method": "Plane-wave PAW DFT in our DFT code. rev-vdW-DF2 made the structures and vibrations, from starts that learned potentials proposed, and r²SCAN+rVV10, optB88-vdW and RPBE are single points on those structures. optB88-vdW is close kin to rev-vdW-DF2, so their agreement shows little, and RPBE has no dispersion, so it binds large fragments too weakly. A star marks what is adsorbed. Each fragment is alone in its cell on a clean face, where a film that grows is crowded and rough. Energies are electronic, with no zero-point energy unless they say so. The slab is Mo18Si42, with its lowest 27 atoms held, in a cell of 1.07 nm² by 22.5 Å, with a dipole correction. Its k-mesh is 2×2 shifted for structures and 3×3 for energies, which are extrapolated from a Gaussian smearing of 0.2 eV. Each energy had a search for lower electronic states. rev-vdW-DF2's also tested for a magnet, and the other methods have spin only where it found one. Wavenumbers are with the slab held still, so by the reduced mass the stretch of a bond to one of its atoms is too low, by up to about half where that atom is much the lighter. Reactants and products are each at their lowest found, and apart, from runs that aren't among those timed here. Atoms count as bonded within 1.22 times the sum of their covalent radii plus 0.1 Å, and hollows of different stacking aren't told apart.", "search": "The learned potential PET-MAD began 18 scans and 40 guesses with the bonds half made, and refined the lowest, which it also tried at 24 other places. Another learned potential climbed from 32 copies of the lowest tops. DFT tried 2 of the lowest paths, and a lower one may exist. Moves between sites and conformers are taken to be faster than the step. One calculator jumped between all these structures, which is the likely cause of any warning on its trajectory's energy.", "known_errors": ["Against 15 barriers of small molecules on Ru, Rh, Ir and NiAl, derived from measurements (three are those of functionals that match molecular beams, one of them RPBE), the mean absolute error was 0.41 eV (46% of the mean size) in rev-vdW-DF2, 0.50 (55%) in r²SCAN+rVV10, 0.35 (39%) in optB88-vdW and 0.16 (18%) in RPBE. On average rev-vdW-DF2 put the 7 from the gas 0.56 eV (77%) too low, the 5 splittings on the surface 0.29 eV (31%) too low and the 3 recombinations 0.28 eV (22%) too high. In rev-vdW-DF2, 29 differences between them of over 0.2 eV (0.87 on average) were 58% off, and 86% had the right sign. So rev-vdW-DF2 missed our pass mark (0.2 eV and 25%, with differences under 50% off and 85% right in sign). RPBE met it. Trends between faces are barely tested. No measured case had a halogen, a precursor or a large ligand, or was on Mo or a silicide.", "A random 162 steps were searched again on PET-MAD alone, about three times as hard and from another seed. In rev-vdW-DF2 its top was over 0.1 eV lower (about 14% of a typical barrier) in 24, and that much higher in 11. Only 10 of the lower ones were converged saddles that lead to the products, and those were at most 0.5 eV lower.", "As a test of the program alone, VASP made r²SCAN+rVV10 single points on the same structures for 1099 steps of smaller fragments without spin. Its barriers differed from our DFT code's by a mean 0.004 eV (0.6% of their mean size), and by at most 0.03."], "outcome": "The top is a saddle that was converged on DFT's forces, with a negative curvature along its mode. DFT relaxations from its two sides gave the structures before and after it. Those could stop at 0.05 eV/Å, so either may be a shelf and no true minimum.", "top_above_the_reactants_eV": {"rev-vdW-DF2": 1.75, "r²SCAN+rVV10": 1.89, "optB88-vdW": 1.8, "RPBE": 1.83, "range": "0.14 eV, 8% of their mean size (0.14 eV without RPBE)"}, "reaction_energy_eV": {"rev-vdW-DF2": 1.01, "r²SCAN+rVV10": 1.03, "optB88-vdW": 0.99, "RPBE": 1.09, "range": "0.10 eV, 10% of their mean size (0.04 eV without RPBE)", "signs": "agree"}, "rates": {"about": "By transition-state theory, at kT/h over the highest in free energy of the top and the two sides, with no tunnelling, diffusion or count of equivalent paths. Where two fragments meet, a constant is per site, and is to be multiplied by both coverages. The adsorbate's atoms vibrate harmonically on a rigid slab, with imaginary modes and those under 50 cm⁻¹ raised to that, which understates the entropy of what is loosely bound.", "°C": [200, 300, 400], "forward": {"rev-vdW-DF2_zero_point_change_to_the_top_eV": -0.21, "rev-vdW-DF2_prefactor_over_the_top_at_300_°C_per_s": "1.6e+13", "log10_rate_constant_per_s": {"rev-vdW-DF2": [-3.3, -0.3, 1.8], "r²SCAN+rVV10": [-4.8, -1.6, 0.7], "optB88-vdW": [-3.8, -0.8, 1.4], "RPBE": [-4.2, -1.0, 1.2], "range": [1.5, 1.3, 1.1], "range_without_RPBE": [1.5, 1.3, 1.1]}}, "backward": {"rev-vdW-DF2_zero_point_change_to_the_top_eV": -0.08, "rev-vdW-DF2_prefactor_over_the_top_at_300_°C_per_s": "1.1e+13", "log10_rate_constant_per_s": {"rev-vdW-DF2": [6.0, 7.3, 8.2], "r²SCAN+rVV10": [4.7, 6.2, 7.2], "optB88-vdW": [5.2, 6.6, 7.6], "RPBE": [6.0, 7.2, 8.2], "range": [1.3, 1.1, 1.0], "range_without_RPBE": [1.3, 1.1, 1.0]}}}, "in_rev-vdW-DF2": {"apart": {"CHC*": "C to 1 Mo and 2 Si; C to 1 Mo and 1 Si", "C2*": "C to 1 Mo and 2 Si; C to 1 Mo and 1 Si", "H*": "H to 1 Mo and 1 Si"}, "along_the_path": {"before": {"eV_against_the_top_on_the_structures_mesh": -1.76, "parting_C2–H3_Å": 1.1, "bonded": "C to 1 Mo and 2 Si; C to 1 Mo and 1 Si"}, "top": {"eV_against_the_top_on_the_structures_mesh": 0.0, "parting_C2–H3_Å": 1.75, "bonded": "C to 1 Mo and 2 Si; C to 1 Mo and 1 Si; H to 2 Mo"}, "after": {"eV_against_the_top_on_the_structures_mesh": -0.09, "parting_C2–H3_Å": 2.23, "bonded": "C to 1 Mo and 2 Si; C to 1 Mo and 1 Si; H to 2 Mo"}}, "at_the_top": {"bonds_to_the_slab_Å": {"C1–Si(s)": [1.9, 1.92], "C1–Mo(s)": [2.33], "C2–Si(s)": [1.81], "C2–Mo(s)": [2.24], "H3–Mo(s)": [1.92, 2.15]}, "own_bonds_Å": {"C1–C2": 1.35}, "bader_charge_e": -2.42, "bader_charges_e": {"C1": -1.31, "C2": -0.95, "H3": -0.16}, "work_function_eV": {"clean": 5.07, "with_it": 4.99}, "d_band_centre_of_the_bonded_atoms_when_clean_eV": -0.19, "largest_move_of_a_slab_atom_Å": 0.46, "wavenumbers_cm-1": "876i 346 362 485 523 571 656 1046 1372", "structure_Å": "C1 0.00 0.00 0.22; C2 -1.28 0.44 0.24; H3 -1.39 2.11 -0.27; Mo(s) -0.48 1.22 -1.70; Si(s) 0.55 -1.31 -1.04; Si(s) 1.61 1.03 0.09; Si(s) -2.84 -0.19 -0.43; Mo(s) -1.84 4.01 -1.16"}}, "run_times": ["a search for a fragment's poses with the learned potential PET-MAD (63 atoms): 101 s on 16 vCPUs (Intel Xeon).", "a search for a step's saddles with the learned potential PET-MAD (63 atoms): 885 s on 16 vCPUs (Intel Xeon).", "rev-vdW-DF2 search for a saddle and its ends in our DFT code, with the learned potential PET-MAD choosing the steps (63 atoms): 256 s on 16 vCPUs (AMD EPYC).", "rev-vdW-DF2 relaxation of a slab in our DFT code (60 atoms): 35 s on 16 vCPUs (Intel Xeon).", "rev-vdW-DF2 single point on a slab in our DFT code, with a search for lower electronic states, 3 runs (60 to 63 atoms): 17 to 202 s each on 16 vCPUs (AMD EPYC).", "r²SCAN+rVV10 single point on a slab in our DFT code, with a search for lower electronic states, 2 runs (60 to 63 atoms): 61 s each on 16 vCPUs (AMD EPYC).", "optB88-vdW single point on a slab in our DFT code, with a search for lower electronic states, 2 runs (60 to 63 atoms): 43 to 101 s each on 16 vCPUs (Intel Xeon).", "RPBE single point on a slab in our DFT code, with a search for lower electronic states, 2 runs (60 to 63 atoms): 17 to 34 s each on 16 vCPUs (AMD EPYC, Intel Xeon).", "searches for saddles and their ends with a learned potential, and not DFT (63 atoms): 18 s on one shared H100.", "rev-vdW-DF2 force constants of an adsorbate by finite differences in our DFT code (63 atoms): 166 s on 16 vCPUs (AMD EPYC)."]}